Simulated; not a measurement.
{"formula": "BaAu2S2", "space_group": "I4_1/amd", "property": "refractive index and optical absorption", "method": {"name": "r²SCAN+rVV10 by independent particles, moved to HSE06's gap, without excitons, local fields, phonons or spin–orbit coupling", "program": "dft", "known_error": "In our tests on 54 crystals with direct gaps over 1.2 eV, it missed the refractive index measured below the gap by 3% on average, while Abbe numbers were about a quarter too high, and absorption near the edge was often only half the measured."}, "notes": ["If p, d or f levels of Au form a band edge, spin–orbit coupling mixes them, which can brighten a weak or forbidden transition, though not one that parity forbids, and can shrink the spread between polarisations.", "The onsets share the error of HSE06's gap. In our tests on 150 semiconductors to which it gave 1 to 4 eV, HSE06 missed the measured gap by 0.3 eV on average, and was up to about 1 eV too narrow in ionic ones.", "Coordinates of k are in the reciprocal axes of the conventional cell.", "The remaining notes are on the crystal's structure and ground state.", "The gap in r²SCAN+rVV10 is typically 20 to 30% too narrow, by our tests."], "caution": "Some of these results are doubtful; see the notes after them.", "values": {"refractive_index_at_long_wavelengths": 2.45, "electronic_permittivity": 6.0, "refractive_index_at_589_nm": 2.62, "refractive_index_at_589_nm_by_polarisation": {"across c": 2.59, "along c": 2.68}, "birefringence_at_long_wavelengths": 0.067, "birefringence_at_589_nm": 0.093, "abbe_number": null, "onset_of_direct_absorption_at_1_per_μm_eV": 2.54, "onset_above_band_gap_eV": 0.08, "onset_of_direct_absorption_at_10_per_μm_eV": 3.37, "direct_absorption_at_589_nm_per_μm": 0, "efficiency_of_an_ideal_solar_cell_0.5_μm_thick_by_direct_absorption_percent": 10.9}, "structure": {"origin_choice": 2, "cell": {"a": 6.41, "c": 12.803}, "sites": [["Ba", "4a", 0, 0.75, 0.125], ["Au", "8d", 0, 0, 0.5], ["S", "8e", 0, 0.25, 0.1201]], "relaxed_in": "r²SCAN+rVV10", "starting_structure": "a measured one from the Crystallography Open Database"}, "measured": ["The measured optical gap is 2.49 eV, at an unstated temperature, taken here to be of the form with space group I4_1/amd (Zhou et al., Inorganic Chemistry, 2017).", "A measured optical gap includes the effect of vibrations, which usually narrow it, by as much as 1 eV in the widest gaps. The exciton's binding lowers it too, and only some calculations include that. It can lie above a calculated one where the gap is indirect or forbidden, or where it is read from a Tauc plot, which depends on the kind of transition that is assumed."], "ground_state": {"method": "r²SCAN+rVV10", "program": "dft", "energy_above_hull_meV_per_atom": 0, "magnetic_order": "none"}, "notes_on_the_results": {"notes": ["Every transition is moved up by 0.70 eV, which makes the least direct gap 2.49 eV, as in HSE06. The band gap in HSE06 is 2.46 eV, and without phonons nothing is absorbed between the two.", "The transition across r²SCAN+rVV10's least direct gap, at the zone-boundary point k = (0, 0, 1), is weak: its Kane energy 2|p|²/m is 0.78 eV, as a mean over polarisations (0.00 across c and 2.3 along c). Several states lie at each end, and the Kane energy is summed over those at one end. The first transition at that point whose mean Kane energy is 1 eV or more lies 1.40 eV higher.", "Some polarisation reaches 1 per μm at 2.50 eV, and at 2.77 eV all of them do, a spread of 0.28 eV. By axis, it is first reached at 2.77 eV across c and 2.50 eV along c.", "Up to 9 eV, the mean ε₂, smoothed, has a peak of 10 at 5.0 eV.", "The mean index rises by 0.2014 from 656 to 486 nm, for an Abbe number of 8.0, which doesn't count, since the crystal absorbs at or near those wavelengths.", "Sunlight (AM1.5G) offers 6.7 mA/cm² above the band gap of 2.46 eV, of which a film 500 nm thick on a mirror, with no reflection at its front, absorbs 5.5. With only the radiative loss of a perfect absorber with that gap, a film's efficiency would be 10.9%.", "Spin–orbit coupling, which is left out, narrows the least direct gap by 0.07 eV, and may move the onsets by as much."]}, "run_times": {"this_property": ["HSE06 single point with band energies (10 atoms, 32 k-points, bands at 1 k-point): 24 s on 16 vCPUs (AMD EPYC).", "r²SCAN+rVV10 single point with independent-particle optics, 2 runs (10 atoms, 75 k-points): 15 s (1 k-point for the optics, 29 empty bands) and 57 s (58 empty bands) on 4 vCPUs (AMD EPYC).", "Together these used 11 vCPU-minutes."]}}